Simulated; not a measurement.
{"formula": "SrNb4O11", "space_group": "P6_322", "property": "point defect", "of": {"defect": "O vacancy", "site": ["O", "12i", 0.0626, 0.4367, 0.6538]}, "method": {"name": "r²SCAN supercell at one k-point, searched from several starting structures in PBEsol, relaxed in VASP, given its energies by single points in our DFT code, corrected for its size, and set against HSE06's band edges", "program": "VASP 6.6.1 for the supercells' structures, with our DFT code for their energies, our DFT code for the band edges and the permittivity, and pydefect 0.10.1 for the correction", "known_error": "Seven anion vacancies' levels were 0.6 eV from measured ones on average; formation energies were 0.5 eV off for Schottky and Frenkel pairs, nearly all in halides, and a like calculation of neutral oxygen vacancies was 0.8 eV off. All those tests but the oxygen vacancies' had VASP's energies for the supercells, and not our DFT code's. The cells weren't relaxed again in our DFT code, which would usually change the energies only slightly. A capture's relaxation and emission peak are more sensitive to that."}, "notes": ["In such a compound of Nb, HSE06's gap may be too wide as well as too narrow, and the levels' depths err with it. The edges' error also passes into the formation energies of charged states, and of those with a shallow or localised carrier.", "The remaining notes are on the crystal's structure and ground state.", "In a wide-gap oxide of Ti, V, Nb, Ta, Mo or W, the gap in r²SCAN is typically 0 to 15% below the measured edge of absorption, by our tests."], "caution": "Some of these results are doubtful; see the notes after them.", "values": {"host_band_gap_eV": 4.2, "stable_charges": [2, 1, 0], "further_charges_may_be_stable": true, "transition_levels": [{"charges": "+2/+1", "above_valence_band_eV": 3.9, "below_conduction_band_eV": 0.3, "kind": "electron localised at the defect"}, {"charges": "+1/0", "above_valence_band_eV": null, "below_conduction_band_eV": null}], "formation_energy_with_fermi_level_at_valence_band_top_eV": {"+2": -5.59, "+1": -1.68, "0": null}, "formation_energy_with_fermi_level_in_mid_gap_eV": -1.38, "growth_for_these_energies": {"favours_the_defect": "most", "chemical_potentials_from_elements_at_0_K_eV": {"O": -3.48}, "in_equilibrium_with": ["solid SrNb₂O₆ from the Materials Project", "solid Nb₁₂O₂₉ from the Materials Project"]}, "opposite_growth": {"chemical_potentials_from_elements_at_0_K_eV": {"O": -1.1}, "in_equilibrium_with": ["O₂ gas at 1000 K and 1 bar"], "adds_to_formation_energy_eV": 2.38}, "unpaired_electrons": {"+2": 0, "+1": 1}, "capture_of_a_carrier": {"charge_before": 1, "captures": "hole", "zero_phonon_line_eV": 3.9, "relaxation_energy_eV": 0.68, "mean_phonon_energy_meV": 83, "huang_rhys_factor": 8.2, "classical_barrier_to_nonradiative_capture_eV": 3.85, "emission_peak_if_radiative_eV": 3.23, "emission_width_at_300_K_eV": 0.58}}, "structure": {"cell": {"a": 6.28, "c": 12.35}, "sites": [["Sr", "2c", "1/3", "2/3", 0.25], ["Nb", "2d", "1/3", "2/3", 0.75], ["Nb", "6g", 0.6446, 0, 0], ["O", "4f", "1/3", "2/3", 0.0346], ["O", "6g", 0.2425, 0, 0], ["O", "12i", 0.0626, 0.4367, 0.6538]], "relaxed_in": "r²SCAN", "starting_structure": "a guess, made by putting other elements into another crystal's structure, and relaxing or resizing it with learned potentials"}, "ground_state": {"method": "r²SCAN", "program": "our DFT code", "energy_above_hull_meV_per_atom": 0, "magnetic_order": "none"}, "notes_on_the_results": {"notes": ["Charges from +2 to 0 were calculated, in a supercell of 96 atoms whose images lie 10.9 Å apart. There, at one mean-value k-point, away from Γ, VASP relaxed seven defect structures with PBEsol, and then, with r²SCAN, the best at each charge that the defect held. A relaxation stops, often at its first step in the second functional, once it is predicted to gain under 4 meV more in the first or 8 meV in the second, and that gain is counted. One that runs out of steps may have up to 50 meV left. The size correction (after Kumagai and Oba) uses a static permittivity of 82 to over 200 by axis. Of three sites it is on the one that is lowest at a charge of +2, by 0.05 and 0.11 eV in PBEsol. Its other charges were started only there, and on another site its levels may differ.", "Aligned by the mean electrostatic potential, HSE06's valence-band top lies 0.71 eV below r²SCAN's, and its conduction-band bottom 0.35 eV above r²SCAN's, whose gap is 3.15 eV with the supercell's settings. Unless it is said below, a deep level stays put while those edges move, so its depth changes by that edge's shift.", "The formation energies and levels are from single points in our DFT code with r²SCAN, at the same k-point, on the structures that VASP relaxed: the perfect cell's and the defect's at a charge of +2, and also as the trapped electron distorts it. The elements' energies are our DFT code's too, as the chemical potentials are. The structures, the spins, the orbitals that decide which states count, the band masses and the relaxation that follows a capture are VASP's. So are r²SCAN's own gap and band edges above.", "At the level (+2/+1) the electron is localised on a single Nb (one with 6 O neighbours). Its energy is taken from the orbital that it fills, in the distorted cell with that orbital empty, since r²SCAN would spread it out, and moves with the conduction-band bottom from r²SCAN to HSE06. The level (+1/0) isn't given: a further electron may well be held like the one before it, but this method can't show how deeply. It isn't known whether the defect can turn negative.", "At a charge of +2, its 2 nearest Nb (at first 1.96 to 1.98 Å away) move about 0.3 Å outwards. At a charge of +1 the defect has the localised electron. 59% of its orbital is on one Nb. The Nb's 6 bonds to O, of 1.81 to 2.25 Å, change by between −0.01 and +0.08 Å.", "At a charge of +1 the defect can capture a hole from the valence-band top, which frees 3.90 eV. The atoms then move, by 1.9 amu^½ Å in mass-weighted distance, and give 0.68 eV to phonons, so the emission peaks at 3.23 eV. Of that relaxation, 0.31 eV is the correction for the cell's size, mostly for the ions' polarisation beyond it. The motion and its forces are only those within the cell. By the forces that set off that motion, the phonons' mean energy is 83 meV, and so the Huang–Rhys factor is 8.2. That makes the band 0.56 eV wide at half its height in the cold, and 0.58 eV at 300 K. The two states' parabolas cross 3.9 eV up, which is the classical barrier to capture without light. Any error in HSE06's gap passes into these energies. Stiff modes rule the phonons' mean energy, so the Huang–Rhys factor is a lower bound. In our tests in GaN, this method's emission peaks were 0.15 to 0.9 eV too low.", "Whether the perfect crystal traps an electron as deeply isn't known.", "These numbers aren't settled, and are only for information. With the Fermi level at the valence-band top, the formation energy came out at 2.52 eV or less at a charge of 0. A bound isn't a run's energy, but that of the next charge with a weakly bound carrier added.", "O₂ is taken as no richer than at 1000 K and 1 bar, and all else is at 0 K. With the Fermi level less than 2.79 eV above the valence-band top its energy is below zero, so it would form until it had pushed the Fermi level back."]}, "run_times": {"this_property": ["Our DFT code, r²SCAN single point (32 atoms, 32 k-points): 16 s on 4 vCPUs (AMD EPYC).", "Our DFT code, HSE06 single point with band energies (32 atoms, 18 k-points, bands at 2 k-points): 89 s on 16 vCPUs (AMD EPYC).", "Our DFT code, r²SCAN single point with band energies (32 atoms, 75 k-points, bands at 4 k-points): 27 s on 4 vCPUs (AMD EPYC).", "Our DFT code, r²SCAN DFPT Γ-point phonons, permittivity and Born charges with their ground state (32 atoms, 32 k-points, further k-points of its own for the field's response): 83 s on 16 vCPUs (AMD EPYC).", "Our DFT code, r²SCAN DFPT Γ-point phonons with their ground state (32 atoms, 108 k-points): 3.6 min on 16 vCPUs (AMD EPYC).", "pydefect, finite-size charge corrections, 11 runs: 2 to 6 s each on 4 vCPUs (AMD EPYC), summing to 32 s.", "Our DFT code, r²SCAN single point, 3 runs (1 k-point): from 1.7 min to 1.8 min (both of those: 95 atoms, charged cell) on 4 vCPUs (Intel Xeon), summing to 5.1 min.", "Our DFT code, r²SCAN single point with band energies (32 atoms, 75 k-points, bands at 13 k-points): 61 s on 4 vCPUs (Intel Xeon).", "Its runs, timed or not, include those on the perfect crystal, and any on an element, but not those behind its hull of competing phases."]}}